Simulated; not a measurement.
{"property": "XPS core-level shifts at a defect", "host": "bulk 2H-WSe₂", "formula": "WSe2", "space_group": "P6_3/mmc", "defect": "N on a site of Se next to Ta on a site of W", "symbol": "N_Se–Ta_W(0)", "charge": 0, "series": ["Core-level shifts of Ta in bulk 2H-WSe₂", "Core-level shifts of the host's atoms around a guest on a site of Se next to Ta on a site of W in bulk 2H-WSe₂"], "method": "Every value is calculated by DFT, and not measured, in the plane-wave PAW program VASP 6.6.1. The cell has 120 sites, on the measured lattice (Schutte et al., Journal of Solid State Chemistry, 1987, doi:10.1016/0022-4596(87)90057-0), with one mean-value k-point, a cutoff of 410 eV and the PAW files N, Se_GW, Ta_pv and W_sv. The start is the lowest state of this charge in an earlier search of many sites, shapes and spins, in r²SCAN and HSE06. Its relaxation is in the meta-GGA r²SCAN, as a closed shell. That state's bonds, charges and core levels are used to choose at most three atoms, within 5.5 Å of the defect. On that structure, r²SCAN, the screened hybrid HSE06 and the GGA PBEsol give each one's binding energy as the difference of two total energies (ΔSCF), without and with a whole core hole. Its electron leaves the cell, the valence electrons relax, and the atoms and the other core electrons are held. The hole has no spin, and there is no spin–orbit coupling. Such an energy holds a constant of the PAW file, so only its shift is given, from a reference in the same supercell. Our own code aligns each cell with the perfect one by its far atoms' core levels, and takes out the potential of a charged defect's images, as Kumagai and Oba's point charges (Phys. Rev. B 89, 195205) in the crystal's calculated static permittivity. Bader charges are from critic2, with the smooth valence density summed in the whole density's basins, so they can differ from all-electron ones. The warm-ups start from neutral atoms' density, which in a charged cell draws a harmless warning from VASP's mixer (BRMIX).", "definitions": "A positive shift is to a higher binding energy. It's that between two peaks of one sample, with one Fermi level, in the limit of few defects. A defect that moves the Fermi level also moves all the peaks together, which isn't counted. A charged defect's own potential is counted, with no screening by free carriers or by a nearby defect of the other sign. The initial-state part is from the Kohn–Sham core level in the ground state, and the screening part is the rest, which is negative where the electrons screen the hole better than at the reference. The final state is the one that an SCF with a closed shell reached, and there are no satellites, widths or intensities. Few atoms lie beside a dilute defect, so a shift doesn't show that its peak could be seen. A small v is a vacancy.", "lab_check": "This method missed its lab check, whose mark was a mean miss of 25%. On 36 shifts of a host's atom with one or two known bonds changed, r²SCAN's mean miss was 0.63 eV, or 56% of the measured shifts' mean size (59% in HSE06 and 52% in PBEsol). Of the 34 that were measured at 0.3 eV or more, it gave 33 the right sign and 1 almost no shift, but it gave the smaller shift of Si–H in silicon the wrong sign. All are lines of O, C, Si, Ge or As, so no metal's line was checked, and none was measured at a lone defect in a bulk crystal. They are of the same bond at a surface, at an interface or in a film, where its strain, screening and charge differ. Our shift was too large in 13 of the 14 where our defect was charged (mostly O–H), and too small in 15 of the 22 where it was neutral. On 6 shifts between two forms of a guest, mostly in heavily doped or implanted samples, r²SCAN's mean miss was 2.55 eV (89%), with every sign right. Most of that miss is from two shifts in SiO₂ between forms of opposite charge, which it made about 2.5 times too large.", "known_error": "In our tests in r²SCAN, a cell about twice as large moved 35 shifts at 16 charged defects by a mean 0.02 eV (1.5% of their mean size) and at most 0.08, and 12 shifts at 6 neutral ones by a mean 0.04 eV (6%) and at most 0.15, at a deep defect in silicon. A cutoff of 600 eV with harder PAW files for the light elements moved 20 shifts by a mean 0.01 eV (0.7%). Like atoms' core levels in the perfect cells differ by up to 0.04 eV, and mostly by under 0.01, so a shift of under 0.1 eV means little. Searching 61 defects again, with three times the random moves, found a lower state at 7 of their 183 stable charges (4%).", "notes": ["In our test on one pair of gas molecules, the frozen core of this PAW file for Ta made the Ta 4f shift 16% larger than all-electron ΔSCF's in PySCF."], "lines": [{"line": "N 1s", "atom": "N1", "which": "the defect's own N", "neighbours_in_r²SCAN": "2 W at 2.00 Å and 1 Ta at 2.02 Å", "Bader_charge_in_r²SCAN_e": -1.27, "against": "the line of N_Se(-1) in the same crystal", "no_value": {"r²SCAN": "With the core hole, the far atoms feel about half of the usual charge or less, by a rough test of ours. So unless a filled defect level is only polarised, the valence band may have given the defect much of an electron, leaving a hole spread over the cell, whose energy this cell can't give."}}, {"line": "Ta 4f", "atom": "Ta2", "which": "the defect's own Ta", "neighbours_in_r²SCAN": "1 N at 2.02 Å and 5 Se at 2.58 to 2.62 Å", "Bader_charge_in_r²SCAN_e": 1.71, "against": "the line of Ta_W(-1) in the same crystal", "shift_eV": {"r²SCAN": 0.51, "HSE06": 0.56, "PBEsol": 0.47}, "agreement_between_methods": "The three methods agree on the sign. They span 0.09 eV, or 18% of their mean size.", "parts_in_r²SCAN_eV": {"initial_state": 0.52, "screening": -0.01}, "alignment_and_images_included_in_r²SCAN_eV": 0.17, "reference_sites_in_r²SCAN": [{"neighbours": "6 Se at 2.56 Å and 2 W at 3.30 Å", "Bader_charge_e": 1.53}]}, {"line": "W 4f", "atom": "W3", "which": "the W whose bonds the defect changes most, or one of several such, which is on or near a site of its own, 2.0 Å from the nearest part of the defect", "neighbours_in_r²SCAN": "1 N at 2.00 Å and 5 Se at 2.53 to 2.56 Å", "Bader_charge_in_r²SCAN_e": 1.31, "against": "the line of W in the perfect crystal", "shift_eV": {"r²SCAN": 0.01, "HSE06": 0.04, "PBEsol": 0.0}, "agreement_between_methods": "The three methods agree that it's within 0.1 eV of zero. They span 0.04 eV.", "parts_in_r²SCAN_eV": {"initial_state": 0.02, "screening": -0.01}, "alignment_and_images_included_in_r²SCAN_eV": -0.11, "reference_sites_in_r²SCAN": [{"neighbours": "6 Se at 2.52 to 2.53 Å", "Bader_charge_e": 1.1}]}], "structure_in_r²SCAN": {"shape": "One N lies 0.76 Å from a 3-fold site of Se, with 2 W at 2.00 Å and 1 Ta at 2.02 Å. One Ta lies on a 6-fold site of W, with 1 N at 2.02 Å, 5 Se at 2.58 to 2.62 Å and 4 W at 3.09 to 3.31 Å. Those two atoms are 2.02 Å apart.", "largest_force_eV_per_Å": 0.02, "triplet_above_the_closed_shell_at_this_structure_and_k_point_eV": 0.41, "nearest_and_most_shifted_atoms": {"columns": "atom, x, y and z (Å from the defect's middle), Bader charge (e), and initial-state shift (eV; N 1s, Se 3d, Ta 4f and W 4f) from its own site in the perfect crystal, or for one of the defect's own atoms from its reference", "rows": ["N1 -0.779 -0.449 0.455 -1.27 +0.72", "Ta2 0.779 0.450 -0.455 +1.71 +0.52", "W3 -2.309 0.426 -0.486 +1.31 +0.02", "W4 -0.785 -2.213 -0.487 +1.31 +0.02", "Se5 2.511 -0.450 1.225 -0.62 -0.24", "Se6 0.864 2.402 1.225 -0.62 -0.24", "Se7 2.555 -0.451 -2.100 -0.63 -0.28", "Se8 0.885 2.438 -2.100 -0.63 -0.28", "Se9 -0.789 -0.456 -2.346 -0.58 -0.39", "Se10 0.848 -3.209 1.208 -0.56 -0.09", "Se11 -2.356 2.340 1.208 -0.56 -0.09", "Se12 -3.984 -0.442 1.210 -0.55 -0.06", "Se13 -2.377 -3.232 1.208 -0.55 -0.06", "W14 2.545 -2.344 -0.433 +1.09 -0.09", "W15 -0.757 3.378 -0.433 +1.09 -0.09", "W16 2.526 3.371 -0.425 +1.10 -0.05"]}, "references": {"N_Se(-1)": "One N lies 0.70 Å from a 3-fold site of Se, with 3 W at 2.02 Å.", "Ta_W(-1)": "One Ta lies on a 6-fold site of W, with 6 Se at 2.56 Å and 2 W at 3.30 Å."}, "primitive_cell_Å": ["3.2820 0.0000 0.0000", "-1.6410 2.8423 0.0000", "0.0000 0.0000 12.9600"], "supercell_matrix": [[0, -4, 0], [1, 0, 1], [-5, -3, 0]], "nearest_image_Å": 13.1}, "run_times": ["r²SCAN relaxation in VASP, with core levels and a triplet's single point, 3 runs (120 atoms): 467 to 976 s each on 16 vCPUs (AMD EPYC, Intel Xeon).", "r²SCAN relaxation of the perfect cell in VASP, with core levels (120 atoms): 370 s on 16 vCPUs (AMD EPYC).", "r²SCAN single point in VASP, and its Bader charges in critic2, 4 runs (120 atoms): 209 to 489 s each on 16 vCPUs (AMD EPYC).", "r²SCAN single points without a core hole and with each, in VASP, from a semilocal warm-up, 5 runs (120 atoms): 306 to 962 s each on 16 vCPUs (AMD EPYC, Intel Xeon).", "HSE06 single point without a core hole, in VASP, from a semilocal warm-up, 3 runs (120 atoms): 1,466 to 1,777 s each on 16 vCPUs (AMD EPYC, Intel Xeon).", "HSE06 single point with a core hole, in VASP, from a semilocal warm-up, 5 runs (120 atoms): 1,050 to 1,933 s each on 16 vCPUs (AMD EPYC, Intel Xeon).", "PBEsol single points without a core hole and with each, in VASP, from a semilocal warm-up, 4 runs (120 atoms): 198 to 623 s each on 16 vCPUs (AMD EPYC).", "PBEsol single point without a core hole, in VASP, from a semilocal warm-up (120 atoms): 175 s on 16 vCPUs (AMD EPYC)."]}